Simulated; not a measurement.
{"material": "amorphous Si₈₀Mg₂₀ oxide", "nominal_atomic_percent": {"Mg": 7.14, "O": 64.29, "Si": 28.57}, "how_its_cells_were_made": "The learned potential PET-MAD-S 1.6 cooled 6 melts of about 98 atoms (starting temperature 3900 to 4500 K) at 85 to 98 K/ps, with its pressure corrected to DFT's, to 45% of their starting temperature, and then to 300 K in a few ps. VASP, in r²SCAN+rVV10 without spin, then relaxed each glass's atoms and volume at 0 K. Springs kept the hot anions from pairing. So fast a quench leaves more disorder than a real glass has, and the composition may really crystallise or unmix.", "cell": "Number 1 of 6. One cell's values scatter about the glass's.", "atoms_in_the_cell": {"Mg": 7, "O": 65, "Si": 29}, "structure": {"method": "A learned potential's quench, last relaxed in r²SCAN+rVV10 by our DFT code.", "cubic_cell_side_angstrom": 11.167, "positions_angstrom": {"Mg": [[4.36, 9.98, 3.94], [7.18, 10.54, 2.88], [3.98, 10.79, 7.44], [0.3, 7.98, 9.86], [10.1, 10.39, 0.46], [1.27, 9.13, 6.44], [0.65, 10.6, 3.53]], "O": [[5.29, 0.05, 2.59], [0.4, 11.13, 1.56], [7.62, 5.04, 10.25], [1.36, 3.93, 4.69], [2.94, 6.82, 10.07], [2.1, 6.91, 2.06], [8.62, 4.98, 1.59], [0.13, 7.26, 0.38], [8.92, 6.47, 6.37], [5.16, 5.69, 9.65], [6.13, 4.52, 1.21], [10.74, 0.96, 6.64], [8.78, 9.78, 1.8], [2.06, 11.06, 6.76], [1.48, 2.64, 6.9], [6.14, 4.52, 4.98], [6.06, 3.4, 8.83], [10.99, 5.75, 2.57], [8.82, 10.44, 7.08], [8.86, 7.29, 2.6], [2.01, 10.89, 10.54], [8.71, 1.27, 2.24], [8.42, 7.66, 8.54], [6.88, 5.68, 7.77], [2.86, 0.65, 1.72], [7.79, 2.77, 0.34], [9.05, 0.38, 4.63], [7.34, 1.19, 8.39], [2.16, 9.49, 3.25], [7.59, 9.94, 9.44], [8.12, 7.89, 11.15], [10.27, 3.01, 0.98], [6.15, 2.34, 6.4], [9.18, 5.15, 4.21], [3.74, 7.18, 7.5], [6.63, 8.52, 1.99], [10.94, 9.91, 5.32], [1.23, 1.26, 4.6], [1.49, 8.29, 8.39], [3.74, 9.26, 9.28], [2.21, 5.2, 6.86], [4.91, 6.99, 0.72], [4.36, 9.53, 5.88], [4.78, 2.29, 1.17], [4.32, 4.2, 3.05], [7.58, 2.5, 4.19], [10.04, 9.21, 10.01], [1.35, 2.1, 0.02], [6.68, 7.92, 6.44], [4.62, 1.21, 8.23], [8.35, 3.84, 6.27], [3.98, 5.97, 5.08], [5.83, 6.34, 3.21], [2.93, 8.95, 0.69], [3.71, 4.67, 0.47], [1.07, 4.78, 0.58], [4.61, 10.96, 0.03], [4.23, 8.3, 2.84], [1.9, 7.56, 5.6], [9.45, 0.79, 10.87], [1.29, 2.85, 2.4], [10.8, 4.64, 6.45], [6.25, 10.33, 7.23], [10.29, 2.62, 3.94], [6.47, 9.78, 4.52]], "Si": [[8.2, 8.31, 1.55], [4.7, 3.86, 1.5], [9.1, 1.91, 0.72], [1.17, 4.13, 6.29], [3.38, 10.01, 10.72], [5.99, 9.32, 5.97], [8.94, 1.76, 3.77], [9.4, 5.78, 2.75], [0.79, 6.21, 1.35], [0.69, 3.26, 0.94], [5.43, 7.46, 2.16], [7.03, 3.3, 5.5], [5.01, 5.24, 4.11], [1.16, 1.15, 6.33], [2.93, 6.53, 6.19], [7.58, 4.34, 0.55], [4.46, 0.72, 1.39], [9.86, 10.94, 5.94], [3.0, 7.82, 8.77], [0.75, 2.69, 3.88], [2.69, 8.41, 2.21], [7.56, 10.81, 8.07], [7.69, 6.98, 7.27], [1.6, 0.63, 0.69], [9.36, 5.02, 5.81], [8.54, 8.68, 9.78], [6.46, 4.91, 9.11], [4.15, 6.01, 10.84], [5.95, 2.01, 8.01]]}}, "density": {"method": "The volume that VASP's r²SCAN+rVV10 gave after the learned potential's quench.", "known_error": "It was 4% from the measured density (root mean square) in 45 oxide glasses and dense films.", "g_per_cm3": 2.41}, "thermal_conductivity": {"method": "Calculated by the harmonic theory of Allen and Feldman, in r²SCAN+rVV10 without spin, by our plane-wave PAW DFT code. That relaxed the cell's atoms again at its volume, to 0.003 eV/Å, and found its force constants by perturbation theory, at 500 eV and Γ. They were interpolated to 4×4×4 wavevectors, with the long-ranged forces of the Born charges. A mode's diffusivity sums its couplings to the others by the heat flux, and we gave that sum's delta function a Gaussian's standard deviation of 1.4 meV, which is four spacings of the lower half of the modes. The modes have Bose–Einstein statistics, and the structure is frozen at every temperature. Anharmonicity, the long free paths of sound waves, any electrons' heat and a film's interfaces are left out.", "known_error": "It usually reads low, and it failed its check on films. For about 55 bulk oxide glasses at room temperature, it gave a median 0.8 of the measured value, and 0.65 to 1.1 for eight in ten. About a quarter of those were measured as diffusivities, which we multiplied by our own heat capacities. For 19 oxide and nitride films the median was 0.8 too, but that range was 0.5 to 1.6, and it predicted the changes between one laboratory's films no better than assuming none. In–Zn and In–Ga–Zn oxides read 0.45 to 0.75, and no oxide of Hf or Zr could be checked. Other temperatures are nearly unchecked, and the cold values can be much lower still, as Si₃N₄'s was at 100 K.", "at_300_k_w_per_m_k": 0.951, "along_x_y_and_z_at_300_k_w_per_m_k": [0.898, 1.08, 0.872], "by_temperature_w_per_m_k": {"100 K": 0.471, "150 K": 0.66, "200 K": 0.791, "250 K": 0.883, "300 K": 0.951, "400 K": 1.04, "500 K": 1.1, "600 K": 1.14}}, "dielectric_response": {"method": "Perturbation theory in r²SCAN+rVV10 by our DFT code, on a shifted 2×2×2 mesh, with the ions' part from the harmonic modes at Γ. One soft mode can dominate that part in a cell.", "known_error": "These weren't themselves checked against measurements. In 356 oxide cells both constants were a median 2% above those of a method in VASP, whose static constant erred by about 25% against measured oxides. That one was 1.6 to 1.8 times too high for five of nine films with much La or Zr, and only 0.4 to 0.6 of the four highest measured constants, those of Nb₂O₅, SrTa₂O₆, LaLuO₃ and a bismuth borate.", "electronic_dielectric_constant": 2.29, "static_dielectric_constant": 4.93, "mean_born_charges_e": {"Mg": 1.99, "O": -1.63, "Si": 3.16}}, "run_times": ["r²SCAN+rVV10 relaxation, perturbation theory with a field and Allen–Feldman sums in our DFT code (101 atoms): 421 s on 16 vCPUs (AMD EPYC)."]}